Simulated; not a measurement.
{"step": "MoO2(C2H5)I* → MoO2(C2H4)I* + H*", "face": "Mo(110)", "about": "Part of a network of reactions for the thermal atomic layer deposition of Mo on itself. The slab was cut from the crystal at rev-vdW-DF2's lattice (a = 3.149 Å), and is 6.7 Å thick, with its lowest 50% of atoms held. In rev-vdW-DF2's tests of this slab with Cl, CO and an adatom, a finer k-mesh than the energies' moved an energy of adsorption by up to 0.03 eV (1.5%), a wider cell (where the site was the same) by 0.02 eV (0.8%), and more held layers by 0.02 eV (0.9%), where the percentages are of those energies' mean size. ", "method": "Plane-wave PAW DFT in our DFT code. rev-vdW-DF2 made the structures and vibrations, from starts that learned potentials proposed, and r²SCAN+rVV10, optB88-vdW and RPBE are single points on those structures. optB88-vdW is close kin to rev-vdW-DF2, so their agreement shows little, and RPBE has no dispersion, so it binds large fragments too weakly. A star marks what is adsorbed. Each fragment is alone in its cell on a clean face, where a film that grows is crowded and rough. Energies are electronic, with no zero-point energy unless they say so. The slab is Mo64, with its lowest 32 atoms held, in a cell of 1.12 nm² by 25 Å, with a dipole correction. Its k-mesh is 2×2 shifted for structures and 3×3 for energies, which are extrapolated from a Gaussian smearing of 0.2 eV. Each energy had a search for lower electronic states. rev-vdW-DF2's also tested for a magnet, and the other methods have spin only where it found one. Wavenumbers are with the slab held still, so by the reduced mass the stretch of a bond to one of its atoms is too low, by up to about half where that atom is much the lighter. Reactants and products are each at their lowest found, and apart, from runs that aren't among those timed here. Atoms count as bonded within 1.22 times the sum of their covalent radii plus 0.1 Å, and hollows of different stacking aren't told apart.", "search": "The learned potential PET-MAD began 18 scans and 40 guesses with the bonds half made, and refined the lowest, which it also tried at 24 other places. Another learned potential climbed from 32 copies of the lowest tops. DFT tried 3 of the lowest paths, and a lower one may exist. Moves between sites and conformers are taken to be faster than the step. One calculator jumped between all these structures, which is the likely cause of any warning on its trajectory's energy.", "known_errors": ["Against 15 barriers of small molecules on Ru, Rh, Ir and NiAl, derived from measurements (three are those of functionals that match molecular beams, one of them RPBE), the mean absolute error was 0.41 eV (46% of the mean size) in rev-vdW-DF2, 0.50 (55%) in r²SCAN+rVV10, 0.35 (39%) in optB88-vdW and 0.16 (18%) in RPBE. On average rev-vdW-DF2 put the 7 from the gas 0.56 eV (77%) too low, the 5 splittings on the surface 0.29 eV (31%) too low and the 3 recombinations 0.28 eV (22%) too high. In rev-vdW-DF2, 29 differences between them of over 0.2 eV (0.87 on average) were 58% off, and 86% had the right sign. So rev-vdW-DF2 missed our pass mark (0.2 eV and 25%, with differences under 50% off and 85% right in sign). RPBE met it. Trends between faces are barely tested. No measured case had a halogen, a precursor or a large ligand, or was on Mo or a silicide.", "In all 26 whole reactions that were checked against tabulated enthalpies (of metal halides, carbonyls and RuO₄), all four methods put the way from the gaseous precursor to the film too far uphill, by a mean 1.6 to 1.9 eV a molecule (47% to 57% of the mean size). Their spread doesn't show this error, and how it's shared among the steps is unknown.", "A random 162 steps were searched again on PET-MAD alone, about three times as hard and from another seed. In rev-vdW-DF2 its top was over 0.1 eV lower (about 14% of a typical barrier) in 24, and that much higher in 11. Only 10 of the lower ones were converged saddles that lead to the products, and those were at most 0.5 eV lower.", "As a test of the program alone, VASP made r²SCAN+rVV10 single points on the same structures for 1099 steps of smaller fragments without spin. Its barriers differed from our DFT code's by a mean 0.004 eV (0.6% of their mean size), and by at most 0.03."], "outcome": "The top is a saddle that was converged on DFT's forces, with a negative curvature along its mode. DFT relaxations from its two sides gave the structures before and after it. Those could stop at 0.05 eV/Å, so either may be a shelf and no true minimum.", "top_above_the_reactants_eV": {"rev-vdW-DF2": 0.57, "r²SCAN+rVV10": 0.54, "optB88-vdW": 0.7, "RPBE": 0.84, "range": "0.30 eV, 45% of their mean size (0.16 eV without RPBE)"}, "reaction_energy_eV": {"rev-vdW-DF2": -0.65, "r²SCAN+rVV10": -0.74, "optB88-vdW": -0.52, "RPBE": -0.34, "range": "0.40 eV, 71% of their mean size (0.22 eV without RPBE)", "signs": "agree"}, "rates": {"about": "By transition-state theory, at kT/h over the highest in free energy of the top and the two sides, with no tunnelling, diffusion or count of equivalent paths. Where two fragments meet, a constant is per site, and is to be multiplied by both coverages. The adsorbate's atoms vibrate harmonically on a rigid slab, with imaginary modes and those under 50 cm⁻¹ raised to that, which understates the entropy of what is loosely bound.", "°C": [200, 300, 400], "forward": {"rev-vdW-DF2_zero_point_change_to_the_top_eV": -0.17, "rev-vdW-DF2_prefactor_over_the_top_at_300_°C_per_s": "1.7e+12", "log10_rate_constant_per_s": {"rev-vdW-DF2": [7.9, 8.7, 9.2], "r²SCAN+rVV10": [8.2, 9.0, 9.5], "optB88-vdW": [6.6, 7.6, 8.3], "RPBE": [5.0, 6.3, 7.2], "range": [3.2, 2.7, 2.3], "range_without_RPBE": [1.6, 1.4, 1.2]}}, "backward": {"rev-vdW-DF2_zero_point_change_to_the_top_eV": -0.01, "rev-vdW-DF2_prefactor_over_the_top_at_300_°C_per_s": "2.5e+13", "log10_rate_constant_per_s": {"rev-vdW-DF2": [0.5, 2.8, 4.4], "r²SCAN+rVV10": [-0.2, 2.2, 3.9], "optB88-vdW": [0.5, 2.8, 4.4], "RPBE": [0.8, 3.1, 4.7], "range": [1.0, 0.9, 0.8], "range_without_RPBE": [0.7, 0.6, 0.5]}}}, "in_rev-vdW-DF2": {"apart": {"MoO2(C2H5)I*": "Mo to 4 Mo; C to 1 Mo; I to 3 Mo; O to 3 Mo (×2)", "MoO2(C2H4)I*": "Mo to 4 Mo; C to 1 Mo; C to 3 Mo; H to 1 Mo; I to 3 Mo; O to 3 Mo (×2)", "H*": "H to 3 Mo"}, "along_the_path": {"before": {"eV_against_the_top_on_the_structures_mesh": -0.14, "parting_C5–H8_Å": 1.17, "bonded": "Mo to 4 Mo; C to 2 Mo; C to 1 Mo; H to 1 Mo; I to 3 Mo; O to 3 Mo (×2)"}, "top": {"eV_against_the_top_on_the_structures_mesh": 0.0, "parting_C5–H8_Å": 1.48, "bonded": "Mo to 4 Mo; C to 2 Mo; C to 1 Mo; H to 1 Mo; I to 3 Mo; O to 3 Mo (×2)"}, "after": {"eV_against_the_top_on_the_structures_mesh": -1.04, "parting_C5–H8_Å": 2.55, "bonded": "Mo to 4 Mo; C to 3 Mo; C to 2 Mo; H to 3 Mo; I to 3 Mo; O to 3 Mo (×2)"}}, "at_the_top": {"bonds_to_the_slab_Å": {"Mo1–Mo(s)": [2.52, 2.53, 2.76, 2.85], "C2–Mo(s)": [2.27, 2.64], "C5–Mo(s)": [2.31], "H8–Mo(s)": [1.84], "I9–Mo(s)": [2.92, 2.92, 3.17], "O10–Mo(s)": [2.09, 2.14, 2.24], "O11–Mo(s)": [2.12, 2.13, 2.17]}, "own_bonds_Å": {"Mo1–C2": 2.46, "Mo1–H3": 2.0, "C2–H3": 1.16, "C2–C5": 1.48, "Mo1–I9": 2.91, "Mo1–O10": 2.17, "Mo1–O11": 2.11}, "bader_charge_e": -2.58, "bader_charges_e": {"Mo1": 0.74, "C2": -0.39, "C5": -0.16, "I9": -0.41, "O10": -1.1, "O11": -1.11}, "work_function_eV": {"clean": 4.84, "with_it": 4.0}, "d_band_centre_of_the_bonded_atoms_when_clean_eV": -0.21, "largest_move_of_a_slab_atom_Å": 0.34, "wavenumbers_cm-1": "813i 43 67 102 132 141 161 208 224 259 310 330 354 370 411 439 446 482 510 766 868 966 1013 1038 1082 1145 1383 1417 1554 2287 2545 2895 3001", "structure_Å": "Mo1 0.00 0.00 1.89; C2 2.45 0.12 2.08; H3 1.68 0.42 2.89; H4 3.19 0.98 2.16; C5 3.06 -1.19 2.40; H6 4.15 -1.17 2.56; H7 2.55 -1.80 3.16; H8 3.15 -2.26 1.38; I9 -0.95 2.69 2.51; O10 0.43 -2.09 1.51; O11 -2.01 -0.45 1.40; Mo(s) -0.78 -1.40 -0.05; Mo(s) -1.69 1.23 0.08; Mo(s) 2.02 -1.27 0.33; Mo(s) 1.08 1.29 0.00; Mo(s) 3.75 1.21 0.06; Mo(s) -2.60 3.83 0.06; Mo(s) 0.19 3.79 0.06; Mo(s) 0.25 -3.83 0.11; Mo(s) -3.45 -1.30 0.09"}}, "run_times": ["a search for a fragment's poses with the learned potential PET-MAD (75 atoms): 321 s on 16 vCPUs (AMD EPYC).", "a search for a step's saddles with the learned potential PET-MAD (75 atoms): 1,763 s on 16 vCPUs (Intel Xeon).", "rev-vdW-DF2 search for a saddle and its ends in our DFT code, with the learned potential PET-MAD choosing the steps, 2 runs (75 atoms): 892 to 909 s each on 16 vCPUs (Intel Xeon).", "rev-vdW-DF2 relaxation of a slab in our DFT code (64 atoms): 29 s on 16 vCPUs (AMD EPYC).", "rev-vdW-DF2 single point on a slab in our DFT code, with a search for lower electronic states, 3 runs (64 to 75 atoms): 20 to 545 s each on 16 vCPUs (AMD EPYC, Intel Xeon).", "r²SCAN+rVV10 single point on a slab in our DFT code, with a search for lower electronic states, 2 runs (64 to 75 atoms): 166 to 200 s each on 16 vCPUs (AMD EPYC).", "optB88-vdW single point on a slab in our DFT code, with a search for lower electronic states, 2 runs (64 to 75 atoms): 41 to 72 s each on 16 vCPUs (AMD EPYC).", "RPBE single point on a slab in our DFT code, with a search for lower electronic states, 2 runs (64 to 75 atoms): 45 to 59 s each on 16 vCPUs (AMD EPYC).", "searches for saddles and their ends with a learned potential, and not DFT (75 atoms): 20 s on one shared H100.", "rev-vdW-DF2 force constants of an adsorbate by finite differences in our DFT code, 2 runs (75 atoms): 423 to 1,422 s each on 16 vCPUs (AMD EPYC, Intel Xeon)."]}